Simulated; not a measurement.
{"formula": "CaLu2O4", "space_group": "Pnma", "property": "quasiparticle band gap", "method": {"name": "G₀W₀ from r²SCAN with the DFT code's correction for the incomplete basis and the self-energy's off-diagonal terms, without phonons or spin–orbit coupling, but for the values that name the coupling", "program": "The DFT code, with the basis correction and the off-diagonal terms from", "known_error": "In our tests on 3 compounds of Lu, G₀W₀ from r²SCAN with the basis correction and the self-energy's diagonal alone was 0.5 eV (8%) wider than the one measured band gap, of 5.79 eV. It lay from 0 to 0.12 eV below the 2 measured optical gaps, which excitons can lower, and differed from them by 4% in the median. Spin–orbit coupling was included in 2 of those tests. This record also has the off-diagonal terms, which usually narrow the gaps of Lu's oxides. With them and with spin–orbit coupling, in one compound of Lu, G₀W₀ from r²SCAN was 0.1 eV (1%) wider than the one measured band gap, of 5.79 eV."}, "notes": ["For the gap with spin–orbit coupling, each band edge is moved as the coupling moves it in r²SCAN.", "r²SCAN puts lutetium's filled 4f level too high, so the change that the coupling makes there may be far too large.", "Excitons absorb light below this gap: by some tens of meV in a covalent semiconductor, by up to several tenths of an eV in an oxide, and by 1 to 4 eV where molecular ions or separate groups, such as NO₂⁻ or VO₄³⁻, hold them."], "values": {"band_gap_eV": 6.23, "gap_type": "direct", "valence_top_at": "Γ", "conduction_bottom_at": "Γ", "least_direct_gap_eV": 6.23, "numerical_error_eV": 0.25, "quasiparticle_weight_at_valence_top": 0.78, "quasiparticle_weight_at_conduction_bottom": 0.84, "gap_between_the_same_states_in_r²SCAN_eV": 4.04, "gap_between_the_same_states_with_bare_exchange_eV": 16.1, "band_gap_with_spin_orbit_eV": 6.03, "least_direct_gap_with_spin_orbit_eV": 6.03}, "structure": {"cell": {"a": 9.692, "b": 3.285, "c": 11.549}, "sites": [["Ca", "4c", 0.2454, 0.25, 0.1489], ["Lu", "4c", 0.0769, 0.25, 0.8895], ["Lu", "4c", 0.0786, 0.25, 0.3876], ["O", "4c", 0.0781, 0.25, 0.5801], ["O", "4c", 0.2866, 0.25, 0.8185], ["O", "4c", 0.3685, 0.25, 0.5214], ["O", "4c", 0.491, 0.25, 0.2858]], "relaxed_in": "r²SCAN", "starting_structure": "a measured one from the Crystallography Open Database"}, "ground_state": {"method": "r²SCAN", "program": "dft", "energy_above_hull_meV_per_atom": 32, "band_gap_eV": 4.04, "magnetic_order": "none"}, "notes_on_the_results": {"notes": ["On 24 k-points, with the screening and the empty bands cut off at 100 eV, G₀W₀'s gap is an unconverged 6.25 eV between the two states that form the edges with the basis correction, but before the bands mix. Extrapolating the mesh, from 10 and 24 points, changes that by 0.00 eV. The DFT code's own correction for the incomplete basis, taken from two further runs on that finer mesh, one without it and one with it and with the program's own choice of bands and screening cutoff, changes it by +0.42 eV. The self-energy's off-diagonal terms, which let the bands mix, are from one more run on that mesh, and change the gap by −0.44 eV. The numerical error is about ±0.25 eV, mostly from the basis. The basis's share of that error isn't measured for this crystal, but is taken as 40% of the correction, and at least 0.25 eV. That of the mixing isn't estimated, and is left out.", "Where r²SCAN mixes Lu's filled 4f levels into the valence top, the off-diagonal terms can undo part of that and raise the top, though no second code has checked by how much.", "The weights Z, the gaps between the same states and any remark on the bands' order are for the states before they mix.", "The compact f levels of Lu converge very slowly with the basis in GW, so where they form a band edge, the gap rests on the DFT code's correction for that basis, and may be off by a few tenths of an eV. Its accuracy isn't established for Lu, where the error may be larger.", "The quasiparticle equation is linearised, but for the off-diagonal terms' effect, which is the difference between its roots with and without them. The weights Z are from the runs without the basis correction.", "The DFT code gives the quasiparticle levels and their correction for the basis, and our own scripts extrapolate them in k-points and interpolate them onto a denser mesh of k-points."]}, "run_times": {"this_property": ["G₀W₀@r²SCAN quasiparticle energies with their ground state (28 atoms, 10 k-points, 1,003 bands, 100 eV screening cutoff): 82 s on 16 vCPUs (AMD EPYC).", "G₀W₀@r²SCAN quasiparticle energies with their ground state (28 atoms, 24 k-points, 1,003 bands, 100 eV screening cutoff): 5.0 min on 60 vCPUs (Intel Xeon).", "r²SCAN single point with band energies (28 atoms, 24 k-points, bands at 12 k-points): 28 s on 4 vCPUs (AMD EPYC).", "G₀W₀@r²SCAN quasiparticle energies without the basis correction, with their ground state (28 atoms, 24 k-points, 1,003 bands, 100 eV screening cutoff): 34 min on 4 vCPUs (Intel Xeon).", "G₀W₀@r²SCAN quasiparticle energies with the basis correction, with their ground state (28 atoms, 24 k-points, 746 bands, 100 eV screening cutoff): 43 min on 4 vCPUs (Intel Xeon).", "G₀W₀@r²SCAN quasiparticle energies with the basis correction and off-diagonal terms, with their ground state (28 atoms, 24 k-points, 746 bands, 100 eV screening cutoff): 27 min on 4 vCPUs (Intel Xeon).", "r²SCAN+SOC single point with band energies (28 atoms, 24 k-points, with a search for the band edges over many further k-points): 65 s on 16 vCPUs (AMD EPYC).", "Together these used 13 vCPU-hours."]}}